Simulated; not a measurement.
{"formula": "PtAs2", "space_group": "Pa-3", "property": "point defect", "of": {"defect": "Sn on As's site"}, "method": {"name": "r²SCAN supercell at one k-point, searched from several starting structures in PBEsol, corrected for its size, and set against HSE06's band edges", "program": "VASP 6.6.1, with our DFT code for the band edges and the permittivity, and pydefect 0.10.1 for the correction", "known_error": "Twenty-four acceptors' levels were 0.26 eV from measured ones on average, and mostly too deep; formation energies were 0.5 eV off for Schottky and Frenkel pairs, nearly all in halides, and a like calculation of neutral oxygen vacancies was 0.8 eV off."}, "notes": ["Charges from +1 to −1 were calculated, in a supercell of 48 atoms whose images lie 10.4 Å apart. There, at one mean-value k-point, away from Γ, VASP relaxed eight defect structures with PBEsol, and then, with r²SCAN, the best at each charge that the defect held. A relaxation stops, often at its first step in the second functional, once it is predicted to gain under 4 meV more in the first or 8 meV in the second, and that gain is counted. One that runs out of steps may have up to 50 meV left. The size correction (after Kumagai and Oba) uses a static permittivity of 27.", "This method can miss carriers that trap themselves on low-spin Co in its oxides, so it may miss one on Pt here, and a shallow level may in truth be deep.", "Only the nearest neighbours are listed, so longer bonds may be left out."], "caution": "The crystal's structure or ground state is in some doubt; see the notes after the results.", "structure": {"cell": {"a": 6.009}, "sites": [["Pt", "4a", 0, 0, 0], ["As", "8c", 0.384, 0.384, 0.384]], "relaxed_in": "r²SCAN", "starting_structure": "a measured one from the Crystallography Open Database"}, "values": {"host_band_gap_eV": 0.61, "stable_charges": [0, -1], "transition_levels": [{"charges": "0/-1", "above_valence_band_eV": 0.0, "below_conduction_band_eV": 0.6, "kind": "shallow acceptor"}], "formation_energy_with_fermi_level_at_valence_band_top_eV": {"0": 1.02, "-1": 1.02}, "formation_energy_with_fermi_level_in_mid_gap_eV": 0.72, "growth_for_these_energies": {"favours_the_defect": "most", "chemical_potentials_from_elements_at_0_K_eV": {"Sn": -0.07, "As": -0.3}, "in_equilibrium_with": ["solid PtSn₂ from the Materials Project"]}}, "ground_state": {"method": "r²SCAN", "program": "our DFT code", "energy_above_hull_meV_per_atom": 0, "magnetic_order": "none"}, "notes_on_the_results": {"notes": ["Aligned by the mean electrostatic potential, HSE06's valence-band top lies 0.13 eV below r²SCAN's, and its conduction-band bottom 0.13 eV above r²SCAN's, whose gap is 0.35 eV with the supercell's settings. These values leave out spin–orbit coupling, which widens the ground state's gap by 0.02 eV. Unless it is said below, a deep level stays put while those edges move, so its depth changes by that edge's shift.", "The level (0/−1) is shallow: no deeper state of its hole was found by a search that began in PBEsol, and a hydrogen-like model with a calculated band mass of 0.22 free-electron masses binds it by under 0.01 eV.", "At a charge of −1, it has 1 As at 2.55 Å and 3 Pt at 2.60 Å, where As had 1 As at 2.42 Å and 3 Pt at 2.51 Å.", "The remaining notes are on the crystal's structure and ground state.", "In r²SCAN, a gap as narrow as this crystal's is often half the real one, or less."]}, "run_times": {"this_property": ["Our DFT code, r²SCAN single point (12 atoms, 54 k-points): 7 s on 4 vCPUs (AMD EPYC).", "Our DFT code, HSE06 single point with band energies (12 atoms, 5×5×5 k-mesh, bands at 3 k-points): 2.0 min on 16 vCPUs (AMD EPYC).", "Our DFT code, r²SCAN single point with band energies (12 atoms, 5×5×5 k-mesh, bands at 4 k-points): 7 s on 4 vCPUs (AMD EPYC).", "Our DFT code, r²SCAN DFPT Γ-point phonons, permittivity and Born charges with their ground state (12 atoms, 5×5×5 k-mesh, further k-points of its own for the field's response): 61 s on 16 vCPUs (Intel Xeon).", "pydefect, finite-size charge corrections, 7 runs: 2 s each on 4 vCPUs (AMD EPYC), summing to 14 s.", "Its runs, timed or not, include those on the perfect crystal, and any on an element, but not those behind its hull of competing phases."]}}